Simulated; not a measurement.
{"formula": "AgGaGeS4", "space_group": "I-4", "property": "point defect", "of": {"defect": "Ge on Ga's site"}, "method": {"name": "HSE06 supercell at one k-point, with the atoms held where r²SCAN left them after a search in PBEsol, and corrected for its size", "program": "VASP 6.6.1, with our DFT code for the band gap and the permittivities, and pydefect 0.10.1 for the correction"}, "notes": ["Charges from +1 to −1 were calculated, in a supercell of 56 atoms whose images lie 11.5 Å apart. There, at one mean-value k-point, away from Γ, VASP relaxed ten defect structures with PBEsol, and then, with r²SCAN, the best at each charge that the defect held. A relaxation stops, often at its first step in the second functional, once it is predicted to gain under 4 meV more in the first or 8 meV in the second, and that gain is counted. One that runs out of steps may have up to 50 meV left. The size correction (after Kumagai and Oba) uses a static permittivity of 8.4 to 8.8 by axis.", "Only the nearest neighbours are listed, so longer bonds may be left out.", "The remaining notes are on the crystal's structure and ground state.", "r²SCAN puts Cu's and Ag's filled d levels too high, so such a compound's gap is typically 0.6 to 1.1 eV too narrow, and can close."], "caution": "Some of these results are doubtful; see the notes after them.", "values": {"host_band_gap_eV": 3.07, "stable_charges": [1, -1], "further_charges_may_be_stable": true, "transition_levels": [{"charges": "+1/-1", "above_valence_band_eV": 2.24, "below_conduction_band_eV": 0.83}]}, "structure": {"cell": {"a": 5.737, "c": 9.675}, "sites": [["Ag", "2a", 0, 0, 0], ["Ga", "2b", 0, 0, 0.5], ["Ge", "2c", 0, 0.5, 0.25], ["S", "8g", 0.2187, 0.2435, 0.3646]], "relaxed_in": "r²SCAN", "starting_structure": "a calculated one from the Alexandria database"}, "ground_state": {"method": "r²SCAN", "program": "our DFT code", "energy_above_hull_meV_per_atom": 0, "magnetic_order": "none"}, "notes_on_the_results": {"notes": ["VASP then ran HSE06 on three of the defect's structures and on the perfect cell, with the atoms held. Those are the states that were stable in r²SCAN or might become so, and the hybrid hasn't tested any other charge. The valence-band top is the perfect cell's highest level, moved by r²SCAN's step from its k-point to the true top, and the gap of 3.1 eV is HSE06's by our DFT code.", "As the Fermi level rises through the gap, the defect's charge goes from +1 to −1. (+1/−1) lies 2.24 eV above the valence-band top and 0.83 eV below the conduction-band bottom. It takes more than one electron at once, but there the charge 0 lies 0.02 eV higher, so near that a negative U isn't shown.", "Counting from the valence-band top, the study from r²SCAN's energies, in the same gap, has (+1/0) at 2.16 eV; (0/−1) at 2.21 eV.", "At a charge of +1, it has 4 S at 2.25 Å, where Ga had 4 S at 2.29 Å. At a charge of −1, it has 4 S at 2.46 to 2.61 Å, where Ga had 4 S at 2.29 Å, and lies 0.3 Å off the site.", "HSE06 often makes so wide a gap too narrow, by a few tenths of an eV or, in the widest, by over 2 eV, so levels may lie further from one edge or both than is given, and one just inside the true gap may be missed.", "The remaining notes are on the crystal's structure and ground state.", "Learned potentials relaxed some other structures of this formula and put them higher, and DFT didn't calculate them, so one may still be lower."], "on_the_method": {"known_error": "This sort of defect wasn't checked systematically, but donors' levels deeper than 0.1 eV were 0.3 eV from measured ones on average, and anion vacancies' 0.5 eV."}}, "run_times": {"this_property": ["Our DFT code, r²SCAN single point (7 atoms, 4×4×4 k-mesh): 5 s on 4 vCPUs (AMD EPYC).", "Our DFT code, HSE06 single point with band energies (7 atoms, 4×4×4 k-mesh, bands at 3 k-points): 47 s on 16 vCPUs (AMD EPYC).", "Our DFT code, r²SCAN single point with band energies (7 atoms, 5×5×5 k-mesh, bands at 4 k-points): 8 s on 4 vCPUs (AMD EPYC).", "Our DFT code, r²SCAN DFPT Γ-point phonons, permittivity and Born charges with their ground state (7 atoms, 5×5×5 k-mesh, further k-points of its own for the field's response): 24 s on 16 vCPUs (AMD EPYC).", "pydefect, finite-size charge corrections, 11 runs: 2 to 3 s each on 4 vCPUs, summing to 25 s.", "Its runs, timed or not, include those on the perfect crystal, and the semilocal search for the defect's structures."]}}